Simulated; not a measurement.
{"formula": "YBrCl2", "space_group": "C2/m", "property": "Bader charges", "method": {"name": "r²SCAN+rVV10, with Bader's analysis of the density", "program": "our DFT code", "known_error": "In our tests on over 100 crystals, our DFT code's and VASP's mean charges of an element differed by 0.01 e in the median, and by about 0.3 e at most, in perchlorates, where our DFT code's match a calculation with all the electrons."}, "notes": ["A Bader charge is not an oxidation state: in a salt it's usually smaller, and in an alloy it also counts how the atoms share the space.", "Our own script averages the atoms' charges, and gives any maximum of the density on a bond between two like atoms of a non-metal or metalloid to those atoms.", "The remaining notes are on the crystal's structure and ground state.", "The gap of a halide in r²SCAN+rVV10 is typically 25 to 35% too narrow, by our tests."], "caution": "The crystal's structure or ground state is in some doubt; see the notes after the results.", "values": {"mean_charges_e": {"Y": 2.15, "Br": -0.69, "Cl": -0.73}, "mean_basin_volumes_Å3": {"Y": 14.1, "Br": 41.1, "Cl": 34.0}}, "structure": {"cell": {"a": 6.815, "b": 12.214, "c": 6.404, "beta": 109.46}, "sites": [["Y", "4g", 0, 0.1674, 0], ["Br", "4i", 0.233, 0, 0.2663], ["Cl", "8j", 0.2454, 0.1825, 0.7575]], "relaxed_in": "r²SCAN+rVV10", "starting_structure": "a calculated one from the Open Quantum Materials Database"}, "ground_state": {"method": "r²SCAN+rVV10", "program": "our DFT code", "energy_above_hull_meV_per_atom": 18, "magnetic_order": "none"}, "notes_on_the_results": {"notes": ["The remaining notes are on the crystal's structure and ground state.", "Learned potentials relaxed some other structures of this formula and put them higher, and DFT didn't calculate them, so one may still be lower."]}, "run_times": {"this_property": ["Our DFT code, r²SCAN+rVV10 single point with Bader charges (8 atoms, 180 k-points): 33 s on 4 vCPUs (Intel Xeon)."]}}